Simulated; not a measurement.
{"formula": "Sr2PdAuAl4", "space_group": "Amm2", "property": "Mössbauer parameters", "of": {"nucleus": "197Au"}, "method": {"name": "r²SCAN", "program": "dft", "known_error": "Those of linear gold(I) were 11 to 38% too small, and those of square-planar gold(III) up to 1.9 mm/s off, most of all where the measured one is near zero."}, "notes": ["Spin–orbit coupling is left out, which can move the gradients at and beside Au. In our tests it moved some heavy elements' by next to nothing, and Bi's in Bi₂Se₃ by over half.", "The line was fitted to shifts from −1.47 to +2.45 mm/s, so one outside that range may be further off."], "values": {"sites": {"Au": {"isomer_shift_mm_per_s": null, "quadrupole_splitting_mm_per_s": 1.91, "Vzz_1e21_V_per_m2": 16.4, "asymmetry": 0.78, "Vzz_axis": "along c"}}}, "structure": {"cell": {"a": 7.393, "b": 4.26, "c": 11.589}, "sites": [["Sr", "2a", 0, 0, 0], ["Sr", "2b", 0.5, 0, 0.098], ["Pd", "2a", 0, 0, 0.2698], ["Au", "2b", 0.5, 0, 0.8243], ["Al", "4c", 0.1846, 0, 0.7245], ["Al", "4c", 0.3062, 0, 0.371]], "relaxed_in": "r²SCAN", "starting_structure": "a calculated one from the Open Quantum Materials Database"}, "ground_state": {"method": "r²SCAN", "program": "dft", "energy_above_hull_meV_per_atom": 8, "magnetic_order": "none"}, "notes_on_the_results": {"notes": ["The parameters are for atoms at rest. Velocities are for the γ ray of 77.3 keV. The splitting has the sign of eQVzz, for the ground level's tabulated quadrupole moment Q of +547 mb (Stone, IAEA, INDC(NDS)-0833, 2021).", "At Au the isomer shift comes out as +5.24 mm/s.", "By Löwdin's projections in the DFT code, Au's d orbitals hold 9.53 electrons, and dxy + dx²−y² − (dxz + dyz)/2 − dz² is −0.07, with z along the axis of Vzz. These counts move charge from anions to cations, so they compare only between sites with like neighbours, and to about 0.03 electron. A positive imbalance makes Vzz more positive, but uneven p orbitals, which aren't counted, often outweigh it.", "The isomer shift is against a source in Pt, from the density at the nucleus by a straight line that is fitted to the measured shifts of 12 sites. It misses those by nearly a fifth of their range, so the shift isn't given as a value."]}, "run_times": {"this_property": ["r²SCAN single point with electric field gradients (8 atoms, 2,240 k-points): 2.2 min on 4 vCPUs (Intel Xeon).", "r²SCAN single point with electric field gradients on a coarser k-mesh as a check (8 atoms, 1,120 k-points): 61 s on 4 vCPUs (Intel Xeon).", "r²SCAN single point (8 atoms, 540 k-points): 32 s on 4 vCPUs (AMD EPYC).", "Together these used 15 vCPU-minutes."]}}